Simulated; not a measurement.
{"title": "A matched pair for the selective deposition of Ru: Ru(PhEt)(Et-chd), with no inhibitor, on Ru(0001) and on HfO₂", "precursor": "Ru(PhEt)(Et-chd) [(1-ethyl-1,4-cyclohexadiene)(ethylbenzene)ruthenium]", "co-reactant": "H₂ [hydrogen]", "series": ["Selective deposition: each precursor, with no inhibitor, on two surfaces. The first is bare Ru(0001), and the second is amorphous HfO₂ with 6.7 OH per nm²", "Selective deposition: Ru(PhEt)(Et-chd) [(1-ethyl-1,4-cyclohexadiene)(ethylbenzene)ruthenium], with no inhibitor, on two surfaces. The first is bare Ru(0001), and the second is each member in turn"], "method": "Plane-wave PAW DFT, on periodic slabs. Learned potentials quenched any glass and proposed the poses and paths, and r²SCAN+rVV10 refined the lowest, so it gives the structures, bond lengths and charges. The other functionals' energies are single points on those structures, with hybrids only where the slab has a gap. A lower pose or path may exist, and only a few sorts of first reaction were searched.", "known_errors": "Such calculations failed our test of whether they predict a measured selectivity. A kinetic rule, which we fixed beforehand, turned their energies into a call of growth on one surface, on the other, or with no selectivity. It was right for 22 of 50 published cases (44%), where always saying “no selectivity” is right for 25. Of the 25 selective cases it got 6 and had 3 backwards, and it called 9 of the other 25 selective. Where all the functionals agreed it was right for 19 of 38. On 24 further cases it got 11, as does that same guess. This tests the slabs, the energies and that rule together, and says nothing of any one energy's accuracy. The simpler comparisons of rates that are given here weren't tested themselves, and neither they nor the methods' agreement should be read as a forecast of whether or where a film grows. Each surface is one small, ideal patch, which is taken to stay as it is. A rate is that of the most reactive site that was found, however scarce, so a face with few such sites can seem as reactive as one with many. Steps, grain boundaries, dirt, later reactions, the precursor's decomposition in the gas and the growth of nuclei are left out, so a ratio of first steps' rates isn't a film's selectivity. This method's transition states missed our check against measurements: r²SCAN+rVV10 put 18 of 19, mostly of small molecules on silicon and metals, lower against the gas than experiments do, and was off by 0.38 eV on average (76% of their mean size, or 3.7 decades in a rate at 250 °C), and rev-vdW-DF2 by 0.30 eV (59%). A second check judged r²SCAN+rVV10's mean errors by pass marks that we fixed beforehand. Its measurements are mostly of small molecules, and its desorptions mostly of weakly bound ones, near 200 K. The 55 free-energy barriers to desorption from metals were 22% off, mostly too high, which passes, but is no better than guessing one value for all (rev-vdW-DF2 was 30% off, mostly too low, and misses). Without Au and Ag r²SCAN+rVV10's error is 32%, which would miss. The 31 on bare oxides and graphite were 18% off, which passes (rev-vdW-DF2 was 29% off, and misses). The 20 prefactors of desorption were 1.5 decades off, mostly too high, which only just passes, but is no better than guessing one value for all. The 16 free-energy barriers to a first reaction on metals were 26% off, mostly too low, which misses (rev-vdW-DF2 was 26% off, mostly too low, and misses). The 14 free-energy barriers to a layer's decomposition on metals were 51% off, mostly too high, which misses, and is no better than guessing one value for all (rev-vdW-DF2 was 50% off, and misses). The worst was four times too high, in a perfect layer that left its fragments no free site, and 3 more layers gave no value. The 10 chances that a precursor reacts at a collision were 4.2 decades off, too high in 8, which misses, and is no better than guessing one value for all (rev-vdW-DF2 was 4.0 decades off, too high in 8, and misses). About half of those references are our estimates from the dose that saturates a face, whereas the calculation is for its best site. The 12 chances that H₂ or CH₄ reacts at a collision with a metal were 1.6 decades off, too high in 12, which passes (rev-vdW-DF2 was 1.0 decades off, too high in 10, and passes). The 43 full layers' densities were 27% off, which misses. On metals the outcome was right for 42 of 43 molecules that react on heating, and 18 of 27 that leave whole, which misses. Another 5 of its slowest cases hadn't ended. No rate was checked for a precursor of Mo, Ru or Hf, on a native oxide, or for any precursor on a layer.", "definitions": "Energies are electronic ones, in eV, with no zero-point term. A binding energy, a top and a reaction energy count from the surface and the molecule apart, and are negative where they lie lower. A reaction's top is its highest saddle, or what stands in for one, and its products may lie higher still. Its barrier is that top above the whole molecule's bound state, as it's given. No barrier was searched between that state and the gas or a path's start, so the desorption barrier is taken as the binding's size. A reaction's values are those of the site where its path was followed, and its product may lie lower at another. A table of the fastest reaction's rates takes each method's own fastest at each temperature. A star marks what is bound to the surface, and ·H a molecule or ligand that has taken up a hydrogen.", "rates": {"about": "Rates are by transition-state theory, from each named method's energies on r²SCAN+rVV10's structures, with a value for each temperature. The spread is the range of the methods' logarithms. rev-vdW-DF2 and optB88-vdW are close kin, so their agreement shows little. Gases are ideal, with their translation, rigid rotation, symmetry number and spin. Calculated vibrations are r²SCAN+rVV10's harmonic ones, of the whole molecule and of the surface's light atoms that it engages. A small imaginary one counts as real, and any under 50 cm⁻¹ is raised to that. Estimated vibrations come from a rule of ours, which turns a gas's rigid motions into soft vibrations and is fitted to calculated ones, so their prefactors are only typical ones. On 919 calculated states, most of them outside that fit, it misses the free energy's thermal part by 12% on average (about 13-fold in a rate at 280 °C), and by far more with bulky ligands, so it's shifted to match a like calculated state where there is one. Every site is taken to cover 0.2 nm², to match the calculated one, to ignore its neighbours and to trap each molecule that strikes it while it's empty. Desorption follows from that by detailed balance. “At once” marks a constant over kT/h, about 10¹³ s⁻¹, where this theory fails and no spread is given. A reaction's rate is how fast an unreacted site is converted for good, if that were its only reaction. A product can fall back until its by-product leaves, or until a further step uses it up, which is assumed to take a second. Only the time that a site spends unreacted is counted, so a rate can exceed that step's. An H atom that splits off an arriving molecule on a metal is assumed not to return. The rate includes the wait for a molecule, so it can't exceed the collisions, and methods that all reach that limit may still differ on the barrier. Tunnelling, other conformers and a weakly bound molecule's free gliding are left out, so the spread isn't the whole error. These are single steps on an ideal face, and not rates of growth.", "celsius": [150, 250, 350], "pressures_Pa": {"precursor": 10, "co-reactant": 100}}, "surfaces": {"Ru(0001)": {"is": "bare Ru(0001)", "work_function_eV": {"r²SCAN+rVV10": 5.15}}, "HfO₂": {"is": "amorphous HfO₂ with 6.7 OH per nm²", "note": "This is one patch of 1.2 nm² of one glass, whose sites differ from each other and from other patches'.", "slab's_band_edges_from_the_vacuum_eV": {"r²SCAN+rVV10": {"highest_filled": -5.69, "lowest_empty": -1.4}, "HSE06-D3(BJ)": {"highest_filled": -6.39, "lowest_empty": -1.07}}}}, "precursor_on_the_clean_surfaces": {"Ru(0001)": {"cell": "1.01 nm², 64 atoms before the gas, 3×3 k-points and 510 eV", "doubts": ["Some of these results are doubtful; see the notes after them."], "whole_molecule": {"held_by": "4 bonds between its Ru and the face's Ru and 4 bonds between its C and the face's Ru", "shortest_distances_Å": {"its Ru to the face's Ru": 2.38, "its C to the face's Ru": 2.14}, "its_most_stretched_bond": "Ru–C, by 91%", "bader_charge_of_the_bound_molecule_e": -0.54, "binding_energy_eV": {"r²SCAN+rVV10": -3.4, "rev-vdW-DF2": -2.82, "optB88-vdW": -2.79, "spread": "0.61 eV (18%)"}, "vibrations": "calculated", "desorption": {"log10_prefactor_per_second_at_250_C": 18.6, "log10_rate_constant_per_second": {"r²SCAN+rVV10": [-23.3, -15.2, -9.8], "rev-vdW-DF2": [-16.3, -9.6, -5.1], "optB88-vdW": [-16.0, -9.3, -4.9], "spread": [7.3, 5.9, 4.9]}}}, "fastest_reaction_by_r²SCAN+rVV10_at_250_C": {"equation": "Ru(PhEt)(Et-chd) → Ru(PhEt)* + Et-chd*", "doubts": ["Some of these results are doubtful; see the notes after them."], "sort": "scission of its Ru–Et-chd bond", "lengths_at_its_top_Å": {"Ru–C, parting": 2.86}, "bader_charge_of_the_gas's_atoms_at_its_end_e": -0.43, "barrier_eV": {"r²SCAN+rVV10": 1.29, "rev-vdW-DF2": 1.16, "optB88-vdW": 0.97, "spread": "0.32 eV (25%)"}, "reaction_energy_eV": {"r²SCAN+rVV10": -4.92, "rev-vdW-DF2": -4.2, "optB88-vdW": -4.24, "spread": "0.72 eV (15%)"}, "vibrations": "calculated", "log10_prefactor_per_second_at_250_C": 14.5, "notes_on_the_results": {"doubts": ["Its saddle is that of one stage of the reaction, and wasn't joined to the reactants and the product, so a higher one may lie on the way.", "On its path the molecule comes near its periodic image, so the values include that contact."]}}, "log10_rate_of_the_fastest_reaction_per_site_per_second": {"r²SCAN+rVV10": [-2.0, 1.2, 3.3], "rev-vdW-DF2": [-0.3, 2.5, 3.9], "optB88-vdW": [1.9, 3.9, 4.1], "spread": [3.9, 2.7, 0.8]}, "notes_on_the_results": {"doubts": ["The bound molecule comes within 2.3 Å of its periodic image, so its energy includes that contact.", "The bound molecule has a bond far longer than in the gas (Ru–C, by 91%), so it's only loosely called whole. Its binding, and the barriers that count from it, are those of a molecule that has already opened or partly come apart."]}}, "HfO₂": {"cell": "1.19 nm², 105 atoms before the gas, 1×1 k-points and 540 eV", "doubts": ["Some of these results are doubtful; see the notes after them."], "whole_molecule": {"held_by": "no bond or hydrogen bond, going by distances", "shortest_distances_Å": {"its H to the face's Hf": 2.99}, "its_most_stretched_bond": "Ru–C, by 3%", "bader_charge_of_the_bound_molecule_e": 0.03, "binding_energy_eV": {"r²SCAN+rVV10": -1.39, "rev-vdW-DF2": -1.15, "optB88-vdW": -1.55, "HSE06-D3(BJ)": -1.64, "ωB97M-V": -1.55, "spread": "0.49 eV (35%)"}, "vibrations": "calculated", "desorption": {"log10_prefactor_per_second_at_250_C": 18.8, "log10_rate_constant_per_second": {"r²SCAN+rVV10": [3.7, 6.6, 8.5], "rev-vdW-DF2": [6.6, 8.9, 10.5], "optB88-vdW": [1.8, 5.1, 7.3], "HSE06-D3(BJ)": [0.7, 4.2, 6.5], "ωB97M-V": [1.8, 5.1, 7.3], "spread": [5.9, 4.7, 4.0]}}}, "fastest_reaction_by_r²SCAN+rVV10_at_250_C": {"equation": "O–H* + Ru(PhEt)(Et-chd) → O–Ru(PhEt)(Et-chd·H)*", "doubts": ["Some of these results are doubtful; see the notes after them."], "sort": "addition of the face's O–H to its Et-chd ligand and its Ru", "lengths_at_its_top_Å": {"O–H, parting": 2.1, "H–C, forming": 1.1, "Ru–O, forming": 3.36}, "bader_charge_of_the_gas's_atoms_at_its_end_e": 0.67, "barrier_eV": {"r²SCAN+rVV10": 1.37, "rev-vdW-DF2": 1.39, "optB88-vdW": 1.35, "HSE06-D3(BJ)": 1.54, "ωB97M-V": 1.42, "spread": "0.19 eV (14%)"}, "reaction_energy_eV": {"r²SCAN+rVV10": -1.0, "rev-vdW-DF2": -0.68, "optB88-vdW": -1.1, "HSE06-D3(BJ)": -0.92, "ωB97M-V": -1.01, "spread": "0.42 eV (42%)"}, "vibrations": "calculated", "log10_prefactor_per_second_at_250_C": 12.2, "notes_on_the_results": {"doubts": ["By r²SCAN+rVV10 at 250 °C its product mostly falls back, so its rate rests on the assumed further step, and would be higher if that is quicker.", "On its path the molecule comes near its periodic image, so the values include that contact.", "A path with a saddle 0.13 eV lower was passed over, for its poorer product or its other stages."]}}, "log10_rate_of_the_fastest_reaction_per_site_per_second": {"r²SCAN+rVV10": [-6.7, -8.1, -9.4], "rev-vdW-DF2": [-10.0, -11.2, -12.1], "optB88-vdW": [-7.3, -7.2, -8.6], "HSE06-D3(BJ)": [-10.6, -9.2, -10.1], "ωB97M-V": [-8.4, -8.1, -9.4], "spread": [3.9, 4.0, 3.5]}, "other_reactions": [{"equation": "O–H* + Ru(PhEt)(Et-chd) → O–Ru(Et-chd)(PhEt·H)*", "doubts": ["Some of these results are doubtful; see the notes after them."], "r²SCAN+rVV10": {"reaction_energy_eV": -0.46}, "notes_on_the_results": {"doubts": ["At 250 °C its product mostly falls back.", "On its path the molecule comes near its periodic image, so the values include that contact.", "A path with a saddle 0.32 eV lower was passed over, for its poorer product or its other stages.", "Its reaction energy is that of a lower form of the product, to which no way was calculated."]}}, {"equation": "Ru(PhEt)(Et-chd) → Ru(PhEt)* + Et-chd", "doubts": ["Some of these results are doubtful; see the notes after them."], "r²SCAN+rVV10": {"reaction_energy_with_the_by_product_in_the_gas_eV": 1.25}, "notes_on_the_results": {"doubts": ["A stretch of its way has no located saddle, and a higher one may lie there.", "Its saddle is very loose, or another motion's."]}}], "notes_on_the_results": {"doubts": ["The bound molecule comes within 3.0 Å of its periodic image, so its energy includes that contact."]}}}, "co_reactant_on_the_clean_surface": {"Ru(0001)": {"cell": "1.01 nm², 64 atoms before the gas, 3×3 k-points and 510 eV", "doubts": ["Some of these results are doubtful; see the notes after them."], "whole_molecule": {"held_by": "2 bonds between its H and the face's Ru", "shortest_distances_Å": {"its H to the face's Ru": 1.7}, "its_most_stretched_bond": "H–H, by 28%", "bader_charge_of_the_bound_molecule_e": -0.07, "binding_energy_eV": {"r²SCAN+rVV10": -0.68, "rev-vdW-DF2": -0.51, "optB88-vdW": -0.43, "spread": "0.25 eV (37%)"}, "vibrations": "calculated", "desorption": {"log10_prefactor_per_second_at_250_C": 14.7, "log10_rate_constant_per_second": {"r²SCAN+rVV10": [7.1, 8.5, 9.5], "rev-vdW-DF2": [9.1, 10.2, 10.9], "optB88-vdW": [10.1, 11.0, 11.6], "spread": [3.0, 2.5, 2.1]}}}, "fastest_reaction_by_r²SCAN+rVV10_at_250_C": {"equation": "H₂ → H* + H*", "doubts": ["Some of these results are doubtful; see the notes after them."], "sort": "scission of its H–H bond", "lengths_at_its_top_Å": {"H–H, parting": 1.17}, "bader_charge_of_the_gas's_atoms_at_its_end_e": -0.56, "barrier_eV": {"r²SCAN+rVV10": 0.02, "rev-vdW-DF2": 0.03, "optB88-vdW": 0.04, "spread": "0.02 eV"}, "top_eV": {"r²SCAN+rVV10": -0.66, "rev-vdW-DF2": -0.48, "optB88-vdW": -0.38, "spread": "0.28 eV (42%)"}, "reaction_energy_eV": {"r²SCAN+rVV10": -1.38, "rev-vdW-DF2": -1.17, "optB88-vdW": -1.04, "spread": "0.34 eV (25%)"}, "vibrations": "calculated", "notes_on_the_results": {"doubts": ["By r²SCAN+rVV10 at 250 °C its H could return within a second, so its rate holds only if that H is carried off."]}}, "log10_rate_of_the_fastest_reaction_per_site_per_second": {"r²SCAN+rVV10": [6.3, 6.2, 6.2], "rev-vdW-DF2": [6.3, 6.2, 6.2], "optB88-vdW": [6.3, 6.2, 6.2], "spread": [0.0, 0.0, 0.0]}, "notes_on_the_results": {"doubts": ["The bound molecule has a bond far longer than in the gas (H–H, by 28%), so it's only loosely called whole."]}}}, "co_reactant_on_what_the_precursor_leaves_at_250_C": {"HfO₂": {"the_fragment": "It's the product of O–H* + Ru(PhEt)(Et-chd) → O–Ru(PhEt)(Et-chd·H)*. The fragment is taken as given. By r²SCAN+rVV10 at 250 °C and 10 Pa it forms at 10^-3.5 s⁻¹ for each site, and falls back at 10^4.6 s⁻¹. That first reaction has doubts of its own. ·H₂ marks a ligand that has taken up two hydrogens. An atom that is called the face's may be the fragment's.", "cell": "1.19 nm², 144 atoms before the gas, 1×1 k-points and 540 eV", "whole_molecule": {"held_by": "no bond or hydrogen bond, going by distances", "shortest_distances_Å": {"its H to the face's O": 2.5}, "bader_charge_of_the_bound_molecule_e": -0.01, "binding_energy_eV": {"r²SCAN+rVV10": -0.14, "rev-vdW-DF2": -0.15, "optB88-vdW": -0.2, "HSE06-D3(BJ)": -0.18, "ωB97M-V": -0.17, "spread": "0.06 eV (43%)"}, "vibrations": "calculated", "desorption": {"log10_prefactor_per_second_at_250_C": 13.3, "log10_rate_constant_per_second": {"r²SCAN+rVV10": [12.7, 12.9, 12.9], "rev-vdW-DF2": [12.6, 12.8, 12.9], "optB88-vdW": [12.1, 12.4, 12.5], "HSE06-D3(BJ)": [12.3, 12.5, 12.6], "ωB97M-V": [12.4, 12.6, 12.7], "spread": [0.6, 0.5, 0.4]}}}, "fastest_reaction_by_r²SCAN+rVV10_at_250_C": {"equation": "Ru(PhEt)(Et-chd·H)* + H₂ → RuH(PhEt)(Et-chd·H)* + H*, with that H on an atom that held the fragment, and then RuC₁₆H₂₄ leaves to the gas", "doubts": ["Its top is the highest structure on the lowest way through all that DFT's search calculated, and may be no true saddle.", "Some of these results are doubtful; see the notes after them."], "sort": "scission of its H–H bond across the fragment's bond to the face", "lengths_at_its_top_Å": {"H–H, parting": 0.75, "H–O, forming": 4.77, "Ru–H, forming": 2.44}, "barrier_eV": {"r²SCAN+rVV10": 1.1, "rev-vdW-DF2": 1.05, "optB88-vdW": 1.0, "HSE06-D3(BJ)": 0.89, "spread": "0.21 eV (19%)"}, "top_eV": {"r²SCAN+rVV10": 0.96, "rev-vdW-DF2": 0.9, "optB88-vdW": 0.81, "HSE06-D3(BJ)": 0.71, "spread": "0.25 eV (26%)"}, "reaction_energy_with_the_by_product_in_the_gas_eV": {"r²SCAN+rVV10": 0.65, "rev-vdW-DF2": 0.42, "optB88-vdW": 0.85, "HSE06-D3(BJ)": 0.61, "ωB97M-V": 0.73, "spread": "0.43 eV (66%)"}, "desorption_barrier_of_the_by_product_eV": {"r²SCAN+rVV10": 1.53, "rev-vdW-DF2": 1.31, "optB88-vdW": 1.72, "HSE06-D3(BJ)": 1.83, "ωB97M-V": 1.7, "spread": "0.52 eV (34%)"}, "vibrations": "calculated", "log10_prefactor_per_second_at_250_C": 12.4, "notes_on_the_results": {"doubts": ["An approximate top stands in for its transition state, so its rate is rough.", "Its by-product was taken away and the rest relaxed. A short scan of any bond that held it met nothing harder than the reaction itself, but no saddle was searched for, so the rate is an upper limit."]}}, "log10_rate_of_the_fastest_reaction_per_site_per_second": {"r²SCAN+rVV10": [-7.1, -4.8, -3.2], "rev-vdW-DF2": [-6.4, -4.2, -2.7], "optB88-vdW": [-5.3, -3.3, -2.0], "HSE06-D3(BJ)": [-4.2, -2.4, -1.2], "spread": [2.9, 2.4, 2.0]}, "other_reactions": [{"equation": "Ru(PhEt)(Et-chd·H)* + H₂ → RuH(PhEt)* + Et-chd·H₂", "doubts": ["Some of these results are doubtful; see the notes after them."], "r²SCAN+rVV10": {"top_eV": 0.93, "reaction_energy_with_the_by_product_in_the_gas_eV": -0.55}, "notes_on_the_results": {"doubts": ["Its saddle is very loose, or another motion's."]}}, {"equation": "Ru(PhEt)(Et-chd·H)* + H₂ → Ru(Et-chd·H)(H₂)* + PhEt, with further changes of bonds", "doubts": ["Its top is the highest structure on the lowest way through all that DFT's search calculated, and may be no true saddle."], "r²SCAN+rVV10": {"top_eV": 0.93, "reaction_energy_with_the_by_product_in_the_gas_eV": 0.01}, "notes_on_the_results": {"doubts": ["Bonds other than its own changed too, and the energies include that."]}}]}}, "comparison": {"about": "These are calculated steps on ideal slabs, and no forecast of whether or where a film grows, even where the methods agree. A rule that we built on such steps called 22 of 50 published cases of selective deposition rightly (44%), where always saying “no selectivity” gets 25. What follows comes from the same states as the rates above. The precursor's uptake is how often an empty site gains it for at least a second. Where the bound molecule stays that long, every collision is assumed to count, less any that a calculated saddle before that state turns back. Otherwise it's the collisions times the chance of its likeliest reaction that leaves its central atom there. It has a range where a product can fall back or carry that atom off, or where the whole molecule, if it ignored its neighbours, would fill most sites but leaves within a second, as the further step that uses that state up takes a second or no time. Where r²SCAN+rVV10 has a by-product leave within that second, its calculated exit is the further step, and gives no range.", "log10_of_the_precursor's_uptake_on_Ru(0001)_over_that_on_HfO₂": {"r²SCAN+rVV10": ["0.0 to 10.3", "7.6 to 12.2", "7.4 to 13.5"], "rev-vdW-DF2": ["11.0 to 14.1", "10.2 to 15.3", "9.6 to 16.1"], "optB88-vdW": ["0.0 to 9.1", "6.0 to 11.2", "6.1 to 12.7"], "spread": [11.0, 4.2, 3.5]}, "at_250_C": "By r²SCAN+rVV10, on Ru(0001) the precursor binds by 3.4 eV and stays, and is assumed to be taken up at every collision, which is an upper limit, as any barrier on its way in is left out. On Ru(0001) its bound state already has a bond far longer than in the gas, and so is partly reacted. On HfO₂ the precursor is taken up by reacting (O–H* + Ru(PhEt)(Et-chd) → O–Ru(PhEt)(Et-chd·H)*), at about 10^-8 s⁻¹, or at about 10^-3 s⁻¹ if that product, which can fall back, is used up at once. On HfO₂ that reaction may have an easier way than the one that is given, so the rate may be too low. Its calculated uptake is at least tenfold faster on Ru(0001) by all 3 methods."}}